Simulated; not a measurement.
{"formula": "HfMnAu4", "space_group": "P4/mmm", "property": "optical response and colour of a metal", "method": {"name": "r²SCAN", "program": "dft", "known_error": "In our tests on 21 metals, its reflectance near 633 nm missed the measured one by 4 percentage points in the median, but by 19 to 28 in copper, TiN and AuAl₂, and in an earlier test by 38 in VN."}, "notes": ["The spectrum is that of independent particles, without local fields or spin–orbit coupling. The free electrons' damping isn't calculated, but taken as 0.1 eV. The transitions between bands are smeared by 0.1 eV, and their lifetimes, which would smooth peaks and dips, are left out.", "A reflectance is a flat surface's at normal incidence, and the colour is that of its mirror reflection in daylight. They and ε are means over polarisations. The film is free-standing and has that mean ε, and the sunlight is AM1.5G. The sphere is far smaller than the wavelength, and a value for a range is a mean over photon energy.", "r²SCAN puts the filled d bands of Au too high, so any transitions from them begin too low, in a true metal by some tenths of an eV. These are the figures of the magnetic order that is given, and can change much with that order. The plasma energy and colour can be far off if the moments are false.", "The lowest plasmon is taken as the first energy at which ε₁ rises through zero with an ε₂ under 2, or under 5 if that zero is sharp. The strongest peak of energy loss can lie far higher. Over 8 eV ε₁ often grazes zero, so the plasmon can be many eV wide, and another zero could have counted. Its energy hasn't been tested against measurement.", "The remaining notes are on the crystal's structure and ground state.", "r²SCAN can give a metal moments that are too large, or that the real one lacks, and can choose the wrong order."], "structure": {"cell": {"a": 3.488, "c": 8.725}, "sites": [["Hf", "1a", 0, 0, 0], ["Mn", "1d", 0.5, 0.5, 0.5], ["Au", "2g", 0, 0, 0.3399], ["Au", "2h", 0.5, 0.5, 0.1682]], "relaxed_in": "r²SCAN", "starting_structure": "a calculated one from the Open Quantum Materials Database"}, "values": {"unscreened_plasma_energy_of_free_electrons_eV": 4.48, "least_unscreened_plasma_energy_over_polarisations_eV": 3.8, "polarisation_of_plasmon_and_onset": "across c", "lowest_plasmon_eV": 10.44, "interband_onset_eV": null, "reflectance_percent": {"450 nm": 47, "550 nm": 47, "633 nm": 47, "650 nm": 47}, "permittivity_at_633_nm": {"ε1": 4.0, "ε2": 17}, "interband_ε2": {"0.5 eV": 28, "0.75 eV": 27, "1 eV": 25, "1.25 eV": 21, "1.5 eV": 18, "2 eV": 17, "3 eV": 13, "5 eV": 11}, "colour_CIELAB": {"L*": 74, "a*": 0, "b*": 0, "C*": 1}, "sunlight_absorbed_by_an_opaque_piece_percent": 48, "daylight_through_a_10_nm_film_percent": 28, "width_of_hyperbolic_range_eV": 0.0, "absorption_of_a_small_sphere_in_water_um2_per_um3": {"400 to 700 nm": 14, "700 to 1350 nm": 6.8}, "mean_interband_ε2_from_800_to_2500_nm": 24}, "ground_state": {"method": "r²SCAN", "program": "dft", "energy_above_hull_meV_per_atom": 24, "magnetic_order": "ferromagnetic"}, "notes_on_the_results": {"notes": ["The free electrons' plasma energy is 4.48 eV (4.8 across c and 3.8 along c). The plasmon is given for light polarised across c, where the crystal conducts best. That polarisation's ε₁ first rises through zero at 1.51 eV, but with an ε₂ of 16 that is too damped to count as a plasmon. The lowest zero that is sharp, or has little loss, is the plasmon at 10.44 eV.", "For light polarised across c, the ε₂ of the transitions between bands is already over 1 at 0.3 eV, the lowest energy that is looked at, so no onset is given. A clear window, in which it stays under 1 just above the plasmon, is looked for only where the plasmon lies under 5 eV.", "At 633 nm, depending on the polarisation, it reflects 44% across c and 54% along c, a contrast of 9 points by the unrounded values.", "The absorption of a small sphere of it in water has no strong, clear peak between 0.5 and 5 eV, but rises to 43 μm² per μm³ by 5 eV. The sphere's plasmon needs ε₁ near −3.5 and a small ε₂.", "From 2.21 eV to 2.99 eV, ε₁ is negative for one polarisation and positive for another, and that is the widest of several such stretches. But to count as hyperbolic it has to be larger in size than ε₂ in both, and no such range is 0.05 eV wide. Within that stretch it comes nearest at 2.36 eV, where ε is 5.9 + 15i across c and −1.7 + 17i along c.", "The remaining notes are on the crystal's structure and ground state.", "The crystal lies 24 meV per atom above another structure of this formula, one built by analogy with a form of LiHfAu₄, in space group C2/m."]}, "run_times": {"this_property": ["r²SCAN single point with independent-particle optics (6 atoms, 784 k-points, 196-point k-mesh for the optics, 104 bands, k·p interpolation between the k-points, spin-polarised): 67 s on 4 vCPUs (AMD EPYC)."]}}